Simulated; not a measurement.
{"material": "amorphous SiO₂/largely crystalline HfO₂ with an oxide layer of 50% La and 50% Pm", "family": "dipole layers between amorphous silica and largely crystalline hafnia", "design": {"dopant": "La", "codopant": "Pm", "share": 50}, "added_cations_1e14_per_cm2": {"La": 3.63, "Pm": 3.63}, "method": "Learned potentials made this structure. NEP89 quenched the two films, and PET-MAD relaxed them, and then, with every mass set to 25 u, melted the middle of the stack at 5000 K, held it at 3200 K for 4.5 ps, cooled it to 1400 K in 9 ps and then to 100 K, and relaxed it. r²SCAN in our DFT code at 500 eV (PAW, Γ point, dipole correction) then relaxed it for up to 12 steps, towards 0.12 eV/Å. Atoms tagged 0 stayed where the potentials put them, and those tagged 2 moved as one body. The undoped stacks' and crystalline oxides' values were calculated beforehand in our DFT code, with the same PAW files. A threshold shift is the vacuum step of a blank, which is the same stack with a layer of HfO₂, less this stack's. The learned potential is poor for open 4f shells, so it melted La in place of Pm, and only the DFT relaxation tells the two apart. There Pm is trivalent, with its 4f electrons held in the core, so their levels are left out of the gap.", "check_against_measurements": "This method missed its check: for six elements, differences between mean shifts were 0.32 V off, where 0.25 was allowed and predicting no change gives 0.44. That supports a large change's direction, and not its size. The other quantities are unchecked. No measured shift was compared for Pm.", "limits": "There is no silicon channel, gate metal or fixed charge, and the layer was put at the interface by hand. The potentials have no explicit long-range electrostatics. PET-MAD's energies favour large dipoles more than r²SCAN's do, so it probably exaggerates differences between layers. The slab's free faces can set its gap. The melt's height is fixed by an assumed volume for each oxide, which the added thickness mostly repeats.", "note": "This is one small glass. Its step scatters from glass to glass by 0.6 to 1.2 V, depending on the layer, so only the mean of many is a prediction. A state's shares are as our DFT code divides it among the atoms, and another division would give other shares.", "caution": "Some of these results are doubtful; see the notes after them.", "zero_of_the_shifts": "The blank only adds HfO₂ to HfO₂, which should shift nothing, yet its vacuum step lies 0.26 ± 0.05 V from that of the stack with no layer, for an unknown cause. So the zero of these shifts is unsure by about that much, and those from the blank were mostly more negative than the measured ones.", "threshold_shift_of_all_cells_V": {"mean": -0.675, "standard_error": 0.064, "cells": 128, "mean_from_the_stack_with_no_layer": -0.411}, "r2SCAN": {"vacuum_step_hafnia_less_silica_eV": -2.394, "slab_gap_eV": 3.416, "highest_filled_state_shares": {"Si": 0.02, "O": 0.93, "Hf": 0.01, "La": 0.03, "Pm": 0.01}, "lowest_empty_state_shares": {"Si": 0.0, "O": 0.4, "Hf": 0.58, "La": 0.02, "Pm": 0.0}, "threshold_shift_V": 0.701, "largest_force_left_eV_per_angstrom": 0.198, "dopants": {"La": {"effective_coordination_number": 5.44, "oxygen_bond_angstrom": 2.441, "share_of_its_oxygens_on_Si": 0.48, "share_of_its_oxygens_on_Hf": 0.52}, "Pm": {"effective_coordination_number": 6.14, "oxygen_bond_angstrom": 2.433, "share_of_its_oxygens_on_Si": 0.5, "share_of_its_oxygens_on_Hf": 0.59}}, "Si_O_Si_bridges": 40, "oxygens_on_one_Si": 16, "O_O_bonds": 0}, "structure_from_the_learned_potentials": {"cell_angstrom": [10.5, 10.5, 29.0], "elements": "Si O O O O O Si O O O O O Si Si O Si O O O Si O O O Si O Si Si Si O O Si Si O Si Si Si O O O Si Si O Si O O Si O O O O O Si O Si O O O O Si O Si O Si O O O O O O O O O O O O O O O Hf Hf O O O O O Hf Hf Hf Hf O O O O O O O Hf O Hf Hf O Hf O Hf Hf O O O O O Hf O O O O O O Hf O O O Hf O O Hf Hf O Hf O O Hf O Hf Hf O Hf O O O O O O Hf Hf O O O O La O Pm O La O La O O O La Pm Pm Pm O O", "tags": "11011111001111111000010010000111011000100000100000101010101000101110011111122212122121211121221121222221222111211212211212111112221221221112221111111111111111111111", "positions_angstrom": [[0.327, 1.348, 11.442], [2.919, 3.451, 10.86], [5.498, 1.942, 7.62], [4.565, 5.045, 12.182], [7.212, 5.413, 12.245], [3.829, 9.022, 10.779], [1.937, 6.211, 9.133], [9.145, 8.241, 13.177], [8.62, 5.064, 6.521], [3.021, 6.167, 7.827], [6.049, 9.826, 11.9], [0.619, 5.2, 9.28], [5.42, 8.811, 10.766], [7.903, 3.948, 11.855], [9.205, 4.298, 10.94], [3.56, 9.69, 16.252], [9.875, 6.806, 11.007], [2.45, 4.68, 5.618], [6.457, 4.384, 7.85], [3.416, 8.642, 6.082], [3.221, 0.674, 7.26], [8.453, 5.873, 8.964], [1.993, 8.897, 6.878], [6.089, 3.212, 6.798], [1.166, 7.81, 12.801], [8.752, 9.887, 7.143], [2.376, 6.126, 6.312], [6.188, 8.374, 7.633], [5.011, 3.895, 5.795], [4.025, 1.465, 9.7], [3.053, 4.887, 11.598], [3.225, 1.885, 11.031], [9.232, 0.253, 5.843], [9.664, 5.542, 9.994], [10.259, 7.124, 12.55], [0.744, 7.982, 7.404], [3.233, 3.182, 7.613], [9.786, 8.64, 7.315], [1.157, 7.635, 8.942], [7.53, 5.58, 7.637], [8.826, 3.444, 6.422], [0.48, 1.343, 7.461], [0.002, 1.269, 5.901], [3.533, 9.895, 5.051], [2.811, 6.036, 10.472], [3.462, 3.5, 6.014], [7.404, 2.807, 5.95], [4.726, 8.61, 7.015], [8.807, 0.345, 8.462], [3.287, 2.171, 5.107], [3.498, 9.812, 14.644], [3.953, 1.818, 8.162], [1.849, 0.976, 10.977], [2.821, 0.724, 5.654], [3.919, 1.408, 12.37], [9.991, 2.781, 5.494], [6.853, 2.941, 11.219], [9.069, 2.975, 7.964], [5.752, 6.114, 12.433], [6.768, 6.92, 7.214], [9.789, 1.638, 8.521], [0.836, 6.633, 6.474], [9.505, 9.865, 13.36], [7.237, 9.408, 6.969], [8.25, 3.406, 13.36], [10.131, 1.828, 10.082], [0.41, 2.378, 12.657], [3.229, 7.18, 5.401], [1.272, 0.677, 5.14], [5.712, 7.327, 11.42], [10.028, 5.751, 13.415], [6.076, 8.688, 9.247], [9.02, 1.88, 20.293], [0.148, 7.354, 18.53], [5.024, 3.113, 15.056], [10.092, 5.355, 23.9], [2.035, 5.361, 23.939], [7.603, 3.613, 22.131], [0.542, 3.993, 13.811], [0.887, 0.106, 23.519], [7.681, 8.314, 16.093], [10.129, 3.605, 21.942], [2.036, 8.855, 23.939], [2.268, 9.199, 17.136], [4.836, 5.367, 23.88], [6.438, 8.344, 17.674], [3.467, 8.86, 22.404], [10.391, 3.481, 19.789], [0.588, 4.82, 16.884], [0.838, 1.736, 19.084], [4.838, 1.866, 23.882], [3.86, 9.658, 19.704], [10.129, 7.107, 21.943], [4.878, 7.112, 21.922], [8.904, 8.992, 20.317], [4.894, 8.725, 16.384], [8.72, 5.363, 22.427], [9.855, 3.565, 15.466], [8.719, 1.863, 22.426], [0.887, 7.108, 23.521], [7.605, 7.115, 22.131], [6.128, 0.115, 23.514], [4.837, 8.864, 23.878], [9.935, 0.181, 19.592], [0.888, 3.607, 23.521], [2.349, 0.107, 22.121], [4.877, 3.61, 21.926], [9.819, 6.18, 16.208], [3.759, 0.659, 17.08], [3.86, 5.438, 20.293], [6.129, 3.614, 23.514], [1.237, 4.668, 18.903], [5.91, 1.917, 19.717], [7.277, 5.365, 23.944], [3.307, 1.871, 20.219], [2.351, 3.61, 22.124], [10.092, 8.863, 23.898], [5.7, 10.439, 19.933], [7.184, 2.676, 17.175], [2.038, 1.856, 23.938], [10.377, 10.107, 14.707], [6.129, 7.115, 23.511], [6.316, 4.646, 19.694], [6.302, 8.501, 19.971], [5.691, 6.555, 20.021], [7.493, 4.463, 18.09], [9.528, 10.42, 17.641], [3.468, 1.86, 22.407], [7.279, 1.866, 23.949], [7.601, 0.116, 22.132], [4.611, 3.397, 19.722], [7.276, 8.866, 23.944], [3.467, 5.362, 22.406], [2.5, 0.449, 18.909], [2.348, 7.11, 22.119], [8.719, 8.866, 22.425], [7.603, 6.727, 18.693], [8.141, 0.162, 13.622], [4.396, 3.505, 17.738], [4.876, 0.113, 21.925], [10.096, 1.857, 23.895], [10.127, 0.103, 21.94], [9.265, 7.102, 19.788], [5.388, 1.96, 16.586], [10.321, 10.399, 12.027], [6.369, 0.75, 15.315], [6.614, 5.307, 16.569], [5.751, 6.578, 14.001], [2.558, 9.559, 12.492], [1.187, 9.686, 19.617], [10.385, 8.444, 16.413], [9.436, 3.902, 18.058], [6.151, 1.668, 12.927], [9.071, 5.188, 20.351], [8.762, 1.39, 15.898], [6.386, 10.28, 18.063], [4.871, 6.986, 18.317], [2.038, 4.914, 12.814], [2.463, 7.127, 18.855], [4.103, 5.08, 15.846], [8.038, 5.464, 14.78], [6.297, 9.038, 14.303], [2.175, 6.206, 16.855], [1.818, 4.089, 15.393]]}, "structure_after_r2SCAN": {"cell_angstrom": [10.5, 10.5, 29.0], "elements": "Si O O O O O Si O O O O O Si Si O Si O O O Si O O O Si O Si Si Si O O Si Si O Si Si Si O O O Si Si O Si O O Si O O O O O Si O Si O O O O Si O Si O Si O O O O O O O O O O O O O O O Hf Hf O O O O O Hf Hf Hf Hf O O O O O O O Hf O Hf Hf O Hf O Hf Hf O O O O O Hf O O O O O O Hf O O O Hf O O Hf Hf O Hf O O Hf O Hf Hf O Hf O O O O O O Hf Hf O O O O La O Pm O La O La O O O La Pm Pm Pm O O", "tags": "11011111001111111000010010000111011000100000100000101010101000101110011111122212122121211121221121222221222111211212211212111112221221221112221111111111111111111111", "positions_angstrom": [[0.342, 1.152, 11.342], [2.692, 3.417, 10.836], [5.498, 1.942, 7.62], [4.783, 4.885, 11.699], [7.372, 5.355, 12.021], [3.821, 8.797, 10.543], [1.917, 6.173, 9.096], [9.265, 7.93, 12.994], [8.62, 5.064, 6.521], [3.021, 6.167, 7.827], [5.881, 9.84, 11.799], [0.638, 5.113, 9.096], [5.41, 8.738, 10.691], [7.952, 3.81, 11.693], [9.287, 4.161, 10.813], [3.772, 9.368, 15.876], [10.043, 6.685, 10.843], [2.45, 4.68, 5.618], [6.457, 4.384, 7.85], [3.416, 8.642, 6.082], [3.221, 0.674, 7.26], [8.452, 5.846, 8.955], [1.993, 8.897, 6.878], [6.089, 3.212, 6.798], [1.308, 7.643, 12.74], [8.752, 9.887, 7.143], [2.376, 6.126, 6.312], [6.188, 8.374, 7.633], [5.011, 3.895, 5.795], [4.059, 1.518, 9.709], [3.161, 4.82, 11.525], [3.142, 1.876, 10.979], [9.232, 0.253, 5.843], [9.712, 5.418, 9.877], [10.454, 6.897, 12.381], [0.744, 7.982, 7.404], [3.233, 3.182, 7.613], [9.786, 8.64, 7.315], [1.161, 7.612, 8.932], [7.53, 5.58, 7.637], [8.826, 3.444, 6.422], [0.48, 1.343, 7.461], [0.002, 1.269, 5.901], [3.533, 9.895, 5.051], [2.703, 5.986, 10.494], [3.462, 3.5, 6.014], [7.404, 2.807, 5.95], [4.726, 8.61, 7.015], [8.807, 0.345, 8.462], [3.287, 2.171, 5.107], [3.8, 9.567, 14.279], [3.953, 1.818, 8.162], [1.853, 0.872, 10.801], [2.821, 0.724, 5.654], [3.792, 1.444, 12.347], [9.991, 2.781, 5.494], [6.907, 2.835, 11.016], [9.069, 2.975, 7.964], [5.876, 5.942, 12.268], [6.768, 6.92, 7.214], [9.789, 1.638, 8.521], [0.836, 6.633, 6.474], [9.591, 9.556, 13.097], [7.237, 9.408, 6.969], [8.15, 3.273, 13.226], [10.116, 1.79, 10.081], [0.428, 2.087, 12.644], [3.229, 7.18, 5.401], [1.272, 0.677, 5.14], [5.815, 7.379, 11.559], [10.293, 5.443, 13.094], [6.157, 8.618, 9.245], [9.21, 1.52, 19.862], [0.384, 6.862, 18.072], [5.193, 2.712, 14.807], [10.325, 4.982, 23.464], [2.268, 4.988, 23.503], [7.836, 3.24, 21.695], [0.842, 3.78, 13.639], [1.12, -0.268, 23.083], [7.792, 7.847, 15.581], [10.362, 3.232, 21.506], [2.269, 8.482, 23.503], [2.412, 8.888, 16.647], [5.069, 4.994, 23.444], [6.657, 7.915, 17.199], [3.7, 8.487, 21.968], [10.639, 3.125, 19.38], [0.806, 4.681, 16.605], [1.039, 1.365, 18.674], [5.071, 1.493, 23.446], [3.995, 9.218, 19.331], [10.362, 6.734, 21.507], [5.111, 6.739, 21.486], [9.139, 8.611, 19.877], [5.053, 8.361, 16.011], [8.953, 4.99, 21.991], [10.011, 3.509, 15.118], [8.952, 1.49, 21.99], [1.12, 6.735, 23.085], [7.838, 6.742, 21.695], [6.361, -0.258, 23.078], [5.07, 8.491, 23.442], [10.098, -0.18, 19.127], [1.121, 3.234, 23.085], [2.582, -0.266, 21.685], [5.11, 3.237, 21.49], [10.14, 6.071, 15.74], [3.972, 0.278, 16.782], [4.084, 5.093, 19.878], [6.362, 3.241, 23.078], [1.499, 4.343, 18.626], [5.925, 1.5, 18.925], [7.51, 4.992, 23.508], [3.497, 1.497, 19.824], [2.584, 3.237, 21.688], [10.325, 8.49, 23.462], [5.841, 10.027, 19.45], [7.476, 2.304, 16.813], [2.271, 1.483, 23.502], [10.51, 9.867, 14.398], [6.362, 6.742, 23.075], [6.509, 4.231, 19.257], [6.498, 8.139, 19.578], [5.952, 6.171, 19.598], [7.748, 4.09, 17.694], [9.684, 10.059, 17.206], [3.701, 1.486, 21.971], [7.512, 1.493, 23.513], [7.834, -0.257, 21.696], [4.738, 3.08, 19.255], [7.509, 8.493, 23.508], [3.7, 4.989, 21.97], [2.67, 0.091, 18.517], [2.581, 6.737, 21.683], [8.952, 8.492, 21.989], [7.829, 6.367, 18.313], [8.219, -0.157, 13.321], [4.526, 3.255, 17.322], [5.109, -0.26, 21.489], [10.329, 1.484, 23.459], [10.36, -0.27, 21.504], [9.517, 6.72, 19.361], [5.632, 1.598, 16.388], [10.388, 10.134, 11.769], [6.492, 0.412, 15.019], [6.916, 4.922, 16.186], [5.775, 6.206, 13.867], [2.62, 9.44, 12.265], [1.341, 9.293, 19.12], [10.664, 8.252, 16.06], [9.718, 3.632, 17.671], [6.109, 1.598, 12.764], [9.267, 4.815, 19.937], [8.956, 1.211, 15.36], [6.592, 9.838, 17.621], [5.128, 6.587, 17.906], [2.535, 4.837, 13.004], [2.738, 6.826, 18.483], [4.254, 4.684, 15.419], [8.281, 5.435, 14.479], [6.34, 8.804, 13.96], [2.496, 5.903, 16.517], [2.02, 3.69, 15.289]]}, "notes_on_the_results": {"known_limit": "Where our DFT code holds a lanthanide's 4f shell in the core, it uses pslibrary's PAW files with an added f projector. That projector was set by agreement with VASP, so a repeat in VASP isn't wholly independent. "}, "run_times": ["melt and quench of 2 cells with the learned potential PET-MAD, 64 runs (164 atoms): 2,078 to 4,706 s each on 4 vCPUs (AMD EPYC, Intel Xeon).", "r²SCAN relaxation in our DFT code, 128 runs (164 atoms): 149 to 1,070 s each on 16 vCPUs (AMD EPYC, Intel Xeon).", "HSE06 single point in our DFT code, 4 runs (164 atoms): 526 to 915 s each on 16 vCPUs (AMD EPYC, Intel Xeon)."]}